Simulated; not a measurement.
{"material": "amorphous Ge₃₈Se₆₂", "family": "infrared chalcogenide glasses", "design": {"base": "Se", "second": "Ge", "second_percent": 38, "third": null, "third_percent": 0, "fourth": null, "fourth_percent": 0}, "nominal_atomic_percent": {"Ge": 38.0, "Se": 62.0}, "method": "One cell of this glass, which learned potentials quenched from the melt and DFT then relaxed. One cell's values scatter about the glass's. The melts were cooled under a load, which was chosen to bring six trial glasses near their measured densities. So fast a quench leaves more disorder than a real glass has, and the composition may really crystallise or unmix. VASP then calculated the cells in r²SCAN+rVV10 at one k-point, without spin. A cell counts as relaxed if no force is over 0.15 eV/Å. A learned potential proposes how the ions follow a strain or a field, and directions in which it slides are pinned. That can leave one cell's modulus a fifth too high. The moduli are Voigt's averages, an upper bound. Neighbours are counted within 0.4 Å of the sum of their covalent radii but not across four-membered rings, and their means are over the atoms. The mean bond length averages each kind of bond's median. The formation energy is from the elements' crystals and molecules, whose runs had their own cutoff and k-meshes, with no correction. The electrons' responses are plain r²SCAN's. The spectrum is of independent electrons on a finer mesh, with the empty bands raised by HSE06's shift. Tauc's line is fitted where α is 100,000 to 400,000 per cm. The index is at 1550 nm, from that spectrum alone. The index leaves out the defects' absorption, below the Tauc gap or under 0.25 eV in r²SCAN. A nearly gapless cell's index can be a fifth from the others'.", "check_against_measurements": {"summary": "Against measurements on chalcogenide films and glasses, this method's mean error, and its root-mean-square error in a change, were: density 3% low and 4% (32 cases, and 1 with no value); Young's modulus 14% low and 20% (32 cases); index 7% high and 11% (18 cases); dielectric constant κ 4% high and 24% (8 cases, and 2 with no value); Tauc gap 22% low and 29% (27 cases). Over amorphous materials of all sorts, they were 1% high and 2% for 50 bond lengths, and 1% high and 13% for 53 coordination numbers. Between like materials the Tauc gap did no better than predicting no change. There were too few cases to judge dielectric constant κ. No formation energy or thermal conductivity was compared.", "properties": {"density": {"bar": "met", "least_change_taken_as_resolved": "10%"}, "Young's modulus": {"bar": "missed, with an error in a change of 20%, against a bar of 13% and 44% for predicting no change", "least_change_taken_as_resolved": "22%"}, "refractive index": {"bar": "missed, with an error in a change of 11%, against a bar of 3.5% and 22% for predicting no change", "least_change_taken_as_resolved": "13%"}, "mean bond length": {"bar": "missed, with an error in a change of 2.7% among films, against a bar of 2% and 22% for predicting no change", "least_change_taken_as_resolved": "4%"}, "mean coordination number": {"bar": "missed, with an error in a change of 13% (15% among films), against a bar of 10% and 69% for predicting no change", "least_change_taken_as_resolved": "17%"}}, "failed": {"Tauc gap, between like materials": "an error in a change of 29%, against a bar of 9% and 24% for predicting no change"}}, "atoms_in_the_cell": {"Ge": 38, "Se": 62}, "density_g_per_cm3": 4.406, "youngs_modulus_gpa": 21.111, "mean_coordination": 2.7, "mean_bond_length_angstrom": 2.402, "formation_energy_ev_per_atom": -0.191, "static_dielectric_constant": 10.952, "refractive_index": 2.68, "tauc_gap_ev": 1.398, "bulk_modulus_gpa": 16.221, "shear_modulus_gpa": 8.227, "electronic_dielectric_constant": 6.89, "hse06_gap_between_levels_at_gamma_ev": 1.591, "failures": [], "structure_from_the_learned_potential": {"cubic_cell_side_angstrom": 14.189, "positions_angstrom": {"Ge": [[10.068, 12.709, 9.193], [8.909, 5.109, 10.162], [14.139, 4.058, 13.531], [1.208, 13.219, 4.413], [5.912, 5.54, 1.423], [10.915, 9.955, 6.87], [12.103, 1.232, 14.142], [0.641, 0.432, 12.116], [3.649, 1.949, 5.182], [4.449, 9.433, 10.605], [3.475, 5.3, 13.44], [6.096, 0.25, 5.783], [11.461, 2.535, 5.998], [14.09, 4.535, 7.955], [13.525, 10.248, 13.565], [7.497, 11.263, 11.343], [3.331, 6.119, 9.32], [6.145, 11.859, 3.038], [11.603, 7.659, 9.799], [10.981, 8.067, 0.665], [8.442, 12.027, 5.494], [6.902, 2.938, 13.674], [5.524, 8.221, 4.099], [9.563, 13.115, 13.001], [3.36, 5.535, 4.009], [11.686, 8.54, 3.627], [4.783, 8.484, 7.11], [9.352, 2.824, 9.077], [0.005, 7.358, 1.382], [0.638, 10.477, 3.006], [12.485, 3.142, 2.599], [1.815, 11.801, 11.795], [1.683, 3.608, 10.703], [12.682, 13.16, 7.13], [8.597, 6.094, 13.113], [6.178, 14.006, 0.247], [7.023, 0.618, 10.852], [10.879, 5.949, 7.007]], "Se": [[12.62, 1.182, 11.786], [4.898, 7.188, 0.181], [6.936, 5.739, 11.493], [11.144, 13.262, 0.501], [0.666, 2.493, 8.877], [10.819, 3.018, 0.666], [11.718, 1.05, 7.821], [7.506, 12.002, 13.721], [13.668, 12.544, 2.909], [4.553, 12.966, 1.577], [0.408, 10.01, 11.343], [4.191, 0.734, 7.154], [4.727, 3.565, 0.9], [5.585, 9.619, 2.229], [1.507, 5.341, 0.902], [5.209, 0.772, 12.469], [6.03, 5.839, 3.83], [7.739, 1.262, 1.125], [12.093, 5.155, 9.12], [1.39, 6.451, 7.908], [1.917, 2.393, 12.766], [6.852, 2.294, 9.269], [3.345, 7.944, 5.171], [13.975, 1.472, 1.315], [8.173, 4.882, 0.976], [12.663, 8.63, 7.717], [1.719, 13.635, 10.252], [11.28, 1.403, 3.997], [1.369, 9.56, 0.891], [3.072, 7.584, 11.19], [8.301, 0.14, 6.489], [3.941, 10.273, 8.408], [5.726, 1.791, 4.038], [9.9, 8.606, 5.159], [0.821, 13.185, 6.753], [11.364, 10.087, 1.85], [9.108, 10.546, 8.233], [9.434, 3.749, 6.675], [6.68, 12.74, 9.717], [2.594, 11.289, 4.076], [12.824, 7.69, 13.378], [8.892, 8.346, 13.786], [9.957, 11.318, 11.422], [6.797, 9.045, 10.992], [5.387, 6.548, 8.24], [5.528, 12.133, 5.319], [6.805, 8.907, 5.95], [8.336, 12.494, 2.877], [1.908, 1.185, 3.717], [9.312, 7.091, 8.756], [3.908, 3.963, 10.018], [13.324, 4.117, 5.74], [0.541, 5.48, 11.442], [4.041, 11.076, 12.254], [10.457, 5.169, 12.046], [12.475, 12.114, 9.195], [9.181, 0.944, 11.821], [3.167, 4.13, 5.961], [13.898, 8.815, 4.491], [11.388, 11.901, 5.514], [11.147, 6.511, 2.462], [1.098, 12.972, 13.76]]}}, "structure_relaxed_by_dft": {"cubic_cell_side_angstrom": 14.236, "positions_angstrom": {"Ge": [[10.146, 12.645, 9.492], [8.92, 5.117, 10.098], [0.033, 3.959, 13.66], [1.215, 13.191, 4.495], [6.125, 5.711, 1.371], [11.02, 10.052, 6.77], [12.236, 1.197, 14.207], [0.791, 0.343, 12.245], [3.611, 2.028, 5.222], [4.324, 9.327, 10.252], [3.608, 5.396, 13.49], [6.092, 0.423, 5.933], [11.494, 2.461, 5.998], [14.036, 4.31, 8.003], [13.627, 10.308, 13.6], [7.135, 10.912, 11.462], [3.225, 5.982, 9.285], [6.195, 12.04, 3.22], [10.841, 8.503, 9.66], [11.01, 8.141, 0.585], [8.304, 12.178, 5.788], [6.969, 2.977, 13.729], [5.592, 8.376, 4.059], [9.582, 13.112, 13.133], [3.608, 5.501, 3.748], [11.656, 8.624, 3.592], [4.458, 8.373, 6.991], [9.348, 2.786, 9.143], [14.22, 7.362, 1.369], [0.68, 10.443, 3.072], [12.546, 3.051, 2.645], [1.977, 11.749, 11.846], [1.69, 3.512, 10.777], [12.711, 13.215, 7.269], [8.679, 6.206, 13.021], [6.441, 14.136, 0.435], [7.122, 0.522, 10.954], [11.013, 5.865, 6.999]], "Se": [[12.812, 1.062, 11.867], [5.054, 7.323, 0.107], [6.996, 5.878, 11.445], [11.175, 13.398, 0.61], [0.739, 2.33, 8.956], [11.075, 3.133, 0.564], [11.781, 1.064, 7.886], [7.626, 12.176, 14.097], [13.772, 12.513, 2.931], [4.702, 13.187, 1.727], [0.479, 10.026, 11.385], [4.203, 1.002, 7.285], [4.837, 3.754, 0.991], [5.71, 9.839, 2.259], [1.576, 5.458, 0.912], [5.386, 0.771, 12.684], [6.371, 6.107, 3.754], [7.836, 1.531, 1.303], [12.113, 5.038, 9.097], [1.217, 6.284, 8.008], [2.027, 2.332, 12.874], [6.878, 2.359, 9.515], [3.298, 7.887, 4.832], [14.094, 1.42, 1.385], [8.342, 4.986, 0.851], [12.588, 8.684, 7.82], [1.891, 13.646, 10.369], [11.175, 1.373, 3.966], [1.393, 9.503, 0.961], [3.141, 7.471, 11.151], [8.273, 0.285, 6.692], [3.077, 9.84, 8.221], [5.708, 1.88, 4.108], [9.857, 8.8, 5.094], [0.796, 13.08, 6.823], [11.444, 10.159, 1.782], [9.394, 10.351, 8.465], [9.507, 3.717, 6.689], [6.82, 12.727, 9.824], [2.622, 11.263, 4.176], [12.886, 7.756, 13.365], [8.931, 8.455, 13.752], [10.042, 11.296, 11.657], [6.546, 9.266, 9.557], [5.136, 6.36, 7.955], [5.486, 12.326, 5.498], [6.543, 9.074, 6.101], [8.43, 12.634, 3.294], [1.872, 1.132, 3.825], [9.201, 6.918, 8.452], [3.918, 3.898, 10.116], [13.475, 3.851, 5.72], [0.472, 5.33, 11.528], [4.188, 10.854, 12.124], [10.544, 5.339, 11.921], [12.614, 12.199, 9.359], [9.257, 0.922, 11.981], [2.979, 4.258, 5.719], [13.849, 8.824, 4.526], [11.335, 12.124, 5.599], [11.094, 6.607, 2.43], [1.294, 12.901, 13.856]]}}, "run_times": ["melt and quench on a learned NEP in LAMMPS, and an anneal on PET-MAD-S 1.6, 6 runs (100 atoms): 821 to 847 s each on 4 vCPUs (AMD EPYC).", "r²SCAN+rVV10 relaxation in VASP, 6 runs (100 atoms): 348 to 2,432 s each on 16 vCPUs (AMD EPYC, Intel Xeon).", "r²SCAN response to a field in VASP, 4 runs (100 atoms): 1,150 to 2,732 s each on 16 vCPUs (AMD EPYC, Intel Xeon).", "r²SCAN+rVV10 force constants in VASP, 4 runs (100 atoms): 336 to 607 s each on 16 vCPUs (AMD EPYC).", "r²SCAN+rVV10 elastic constants in VASP, 6 runs (100 atoms): 732 to 1,414 s each on 16 vCPUs (AMD EPYC, Intel Xeon).", "HSE06 levels in VASP, 4 runs (100 atoms): 154 to 227 s each on 16 vCPUs (AMD EPYC, Intel Xeon).", "r²SCAN optical spectrum in VASP, 4 runs (100 atoms): 423 to 670 s each on 16 vCPUs (AMD EPYC, Intel Xeon)."]}